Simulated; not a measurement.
{"film": "amorphous In–Ga oxide (In:Ga = 1:5)", "defect": "a proton", "series": "Protons in whole cells of amorphous In–Ga–Zn oxides, from film to film", "method": "Plane-wave PAW DFT in our DFT code, at the one k-point (¼, ¼, ¼) and at the film's own fixed lattice. r²SCAN found the structures, with the middle of a smooth cutoff at 330 eV in the searches and then at 540 eV. HSE06, DD-PBE0 and HISS are single points at those structures, at 510 eV. DD-PBE0 has 1/ε∞ = 0.298 of exact exchange, by the film's calculated ε∞, and HISS is a double range-separated hybrid. An even number of electrons was relaxed without spin, and then tested for a lower magnetic state in r²SCAN, but not in the hybrids. \"HSE06, relaxed\" has each structure converged again in HSE06. The search alone was at the k-point (½, ½, ½). A site is named by the metals about its O in the perfect film. The proton was relaxed from three starts on every O, and from more on the lower ones, with no anneal of the film. The hydride was relaxed in holes throughout the cell, and again about the lowest. A minimum or a hop wasn't kept if its atoms that move over 0.5 Å are 20 or more, and form a chain across the cell, and so join their own images. A glass can relax for good when it's disturbed. So at low or limiting minima the defect was undone and the film relaxed, and any gain of over 0.05 eV was added back there, and at each minimum that is nearer to that film than to the first. That test can miss a gain, so a low site may still owe some of its depth to one. It can also find a gain that a form hadn't taken, which puts that form too high. At −1, H was also searched throughout the cell as a hydroxyl beside two electrons that metals trap, mostly by drawing two metals together as the O between them made way. That search was at (¼, ¼, ¼), and passed over any form whose undoing left the glass itself lower. Each such form has its own correction for images. It had no hops, so how fast it arises is unknown. The table's energies are r²SCAN single points at 540 eV on the search's structures. An O's lowest minimum may also be one that the search for hops came upon, and the low sites were searched hardest. The cell's lowest were relaxed again at 540 eV. A linear fit of ours, of the hybrids' energies to interatomic distances, then picked any further minima of charge +1 that a hybrid might put under the lowest, and up to three of those were converged too. One was passed over if it lay in another relaxed film, or if its own or a neighbour's undoing showed a gain in r²SCAN, or by that fit one of over half its depth in a hybrid. No value is the fit's. A formation energy has the Fermi level at the same method's conduction edge, with the atoms at rest, counts O from ½O₂ and H from ½H₂, and has Kumagai and Oba's correction for a charge's images, as the mean over the cell's converged structures at that charge. The level is the Fermi level at which the lowest forms that were found at the two charges tie, wherever they lie in the cell. It's counted from that edge, so one in the gap is negative. Lengths, charges and harmonic wavenumbers are r²SCAN's. In, Ga and Zn count as bonded to O within 2.65, 2.35 and 2.5 Å, and to H within 2.45, 2.2 and 2.25. A bond to O is broken or made if it passes that by 0.15 Å on both sides.", "film's_making": "The film is modelled by 8 cubic, periodic and stoichiometric cells of 180 atoms, with no surface and no hydrogen of their own. A learned potential cooled each from a melt, at 10 K/ps from 1,900 to 700 K, at no pressure. r²SCAN relaxed the cells to zero pressure, though a cube keeps a shear stress of about 1 GPa, and aged them: it put a vacancy (neutral, and +2) or a proton at each O, or a hydride beside each metal atom, relaxed, undid that and relaxed again, and kept any form that was over 0.04 eV lower with no O–O or metal–metal bond. A wider search can still find lower ones. A sputtered or ALD film isn't made so, and its structure may differ.", "known_errors": "In six cells of different compositions, r²SCAN's search for the proton went on with more starts at every O and about 70% more hops, which lowered the lowest site in one, by 0.06 eV. An anneal by a learned potential, of 32 ps at up to 900 K, then led to a deeper site in two, by 0.12 and 0.18 eV (9 and 15% of the long-range barrier), or in all six, by up to 0.5, if changes that span the cell count. None of those cells was of lowered density. Some of a site's depth in a hybrid may be a gain of the film's that r²SCAN lacks. The remaining tests were of defects at single sites in such films. Forms in five compositions were relaxed again in cells eight times as large, in r²SCAN at the lower cutoff and with no new search. Some bare vacancies then gave their electrons to the band, and fell by 0.4 to 1.5 eV (30% of r²SCAN's gap or more), so the small cell can hold forms that a film wouldn't. They were all three neutral ones whose filled level lay within 0.3 eV of the conduction edge, three of 13 from there to 0.7, and seven of nine at +1 within 0.6, but none of 13 deeper forms. With electrons kept at the defect, 39 levels moved by 0.05 eV (root mean square; 4% of that gap), and 81 formation energies by 0.06, but 20 others, in which more than five atoms move over 0.5 Å, by 0.18 (15%). At the same structures, 16 r²SCAN levels differed in VASP by 0.04 eV, and 40 formation energies by 0.07 (root mean squares; 3 and 5% of the gap). From each method's conduction edge, 29 levels lay on average 0.57 eV higher in r²SCAN than in the RPA with G₀W₀'s edge, and 0.40 higher in HSE06 (19 and 14% of G₀W₀'s gap). DD-PBE0's and HISS's differed from the RPA's by 2 and 5% of it (root mean squares), though their gaps are 17% wider. Those tests were made before the hydroxyl was searched at −1. With about twice the starts its energy stayed within 0.05 eV at 17 of 24 sites, fell at six, by up to 0.3 eV (about 25% of r²SCAN's gap), and rose at one, by 0.4. A site then also starts from the whole cell's other minima, which lowered about one in eight, by a median of 0.3 eV and up to 1.2. Others may be missed by as much. In cells eight times as large, 20 forms with two electrons trapped beside one H were relaxed again too. Five of the nine whose filled level lay over r²SCAN's conduction edge or within 0.3 eV of it gave them to the band, but none of 11 deeper ones. With their electrons kept, their levels moved by 0.05 eV (root mean square; 3% of r²SCAN's gap). With the hydroxyl, 13 r²SCAN levels differed in VASP by 0.02 eV (2% of the gap), and 11 lay on average 0.57 eV over the RPA's, HSE06's 0.36 over, DD-PBE0's 0.04 under and HISS's 0.06 over (19, 12, 1 and 2% of G₀W₀'s gap). The correction for images puts its whole charge at the H, which by a model of two point charges lowers its level by about 0.02 eV.", "lab_check": "We found no measured thermodynamic level or formation energy of this defect in an amorphous film, so those and their trends with composition are unchecked. r²SCAN and HSE06 make H a shallow donor in crystalline ZnO, In₂O₃ and β-Ga₂O₃, as H or muonium is observed to be, while DD-PBE0 and HISS put its (+1/−1) level 0.3 eV under β-Ga₂O₃'s conduction edge. In dense amorphous InGaZnO₄ each method makes the lowest H⁺ stabler than the lowest H⁻ up to the conduction edge, in all eight cells, and in HSE06 no neutral atom was stable at any of 58 sites, as measured carriers and muons imply. A hydroxyl beside two trapped electrons, which was searched after that check, is stabler than the cell's lowest H⁺ at the edge in one of them in DD-PBE0 and HISS, and in none in r²SCAN or HSE06. With no bar set, H⁻'s filled level there (at the 50 or so sites where it stood out from the valence band) was on average 27% shallower in HSE06 than a measured state that grows with H but may be OH's, and 3 to 6% deeper in HISS and DD-PBE0. Five of hydrogen's harmonic wavenumbers in crystalline ZnO and In₂O₃ were 5.3% from measured ones in r²SCAN (root mean square, with the stretches' anharmonicity taken out), which just misses our bar of 5%. HSE06's gap of amorphous InGaZnO₄ is 21% under measured ones, and DD-PBE0's and HISS's are 8 to 9% over.", "cell": {"name": "cell 1", "atoms": "In12 Ga60 O108", "side_Å": 12.97, "film's_density_g/cm³": 5.5, "defects_per_cm³": "5e+20"}, "table_in_r²SCAN": {"columns": "the O and its metals; and at its lowest minimum, H's distances to that O and to the next in Å, the furthest move of an atom of the film in Å, and the energy. Energies are in eV, over the table's lowest.", "rows": ["72 InGa2 0.996 1.73 0.5 0.65", "73 InGa2 0.969 2.14 0.1 0.18", "74 Ga3 0.984 1.73 1.2 0.84", "75 InGa2 1.045 1.47 0.3 0.70", "76 Ga3 0.979 1.88 0.3 0.66", "77 InGa2 0.978 2.33 0.2 1.02", "78 InGa2 0.988 1.88 0.4 1.11", "80 InGa2 0.988 1.95 0.2 1.19", "81 InGa3 0.966 2.13 1.1 0.74", "82 Ga3 1.083 1.38 0.3 1.08", "83 InGa2 1.010 1.63 0.5 0.66", "84 Ga3 1.022 1.53 0.6 0.29", "85 Ga3 1.001 1.92 0.3 1.47", "86 In3 0.973 2.73 0.2 0.75", "87 Ga3 0.978 2.21 0.3 0.98", "88 InGa3 0.973 2.05 0.7 1.14", "89 In2Ga2 0.991 1.69 0.3 1.48", "90 InGa2 1.017 1.54 0.3 0.97", "91 InGa2 0.979 2.00 0.5 1.06", "92 In2Ga2 1.053 1.44 1.0 0.66", "93 InGa2 1.004 1.72 0.3 0.80", "94 Ga3 0.977 2.10 0.4 1.62", "95 Ga3 0.979 1.91 0.9 0.80", "96 InGa2 1.004 1.72 0.5 0.51", "97 Ga3 0.989 1.76 0.5 1.39", "98 Ga3 1.058 1.51 0.3 1.13", "99 InGa2 0.976 2.22 0.6 0.87", "100 InGa3 0.972 1.92 0.6 1.44", "102 Ga4 0.984 1.96 1.1 0.60", "103 InGa2 1.037 1.48 0.5 0.93", "104 Ga3 0.990 1.82 0.3 1.22", "105 InGa2 0.998 1.66 0.6 0.71", "106 Ga3 0.987 1.70 0.2 0.72", "107 Ga3 0.973 2.03 0.8 0.30", "108 InGa2 0.977 1.84 0.6 0.65", "109 In2Ga2 0.977 2.08 0.5 1.14", "110 Ga2 0.985 1.79 0.9 0.00", "111 InGa2 1.042 1.44 1.1 0.86", "112 Ga3 0.984 1.78 0.6 1.01", "113 InGa2 0.982 1.86 0.4 0.98", "114 Ga3 1.011 1.58 0.6 0.78", "115 InGa2 0.972 2.42 0.4 0.74", "116 Ga4 0.996 1.65 0.6 0.65", "117 Ga3 1.030 1.50 0.2 1.04", "118 Ga3 0.980 1.95 0.4 1.32", "119 Ga3 1.007 1.71 0.4 1.11", "120 InGa2 0.994 1.87 0.4 0.62", "121 Ga3 0.967 2.27 0.7 0.62", "122 Ga3 0.968 2.29 0.5 0.94", "123 InGa2 1.020 1.76 0.6 1.38", "124 Ga3 1.010 1.64 0.4 0.94", "125 Ga3 1.011 1.55 0.4 0.19", "126 InGa2 0.992 1.91 0.6 1.36", "127 Ga3 0.962 2.11 1.1 0.82", "128 Ga4 1.049 1.41 0.5 1.36", "129 Ga3 0.967 2.08 1.1 0.34", "130 InGa3 0.990 1.62 0.4 1.19", "131 InGa2 0.991 1.86 0.7 1.24", "132 Ga3 1.002 1.65 1.3 0.86", "133 Ga4 1.018 1.54 0.5 0.87", "134 InGa2 1.003 1.69 0.3 0.75", "135 Ga3 0.982 1.98 0.5 1.04", "136 Ga3 0.972 2.15 0.4 0.46", "137 Ga3 0.994 1.67 0.7 0.75", "138 Ga3 0.995 1.76 1.0 0.61", "139 Ga3 0.968 2.12 0.2 0.66", "140 Ga3 0.992 1.71 0.3 0.84", "141 InGa2 0.973 2.19 0.9 0.52", "142 In2Ga 0.982 1.86 0.4 1.06", "143 Ga3 0.978 2.09 0.3 0.98", "144 InGa2 0.999 1.64 1.2 0.41", "145 In2Ga2 0.971 2.21 0.4 1.02", "146 In2Ga 0.996 1.71 0.2 0.79", "147 InGa2 0.985 1.77 0.8 0.77", "148 Ga3 1.010 1.69 0.6 0.21", "149 Ga3 0.985 1.85 1.0 0.79", "150 InGa2 0.993 1.80 0.6 0.63", "151 Ga3 0.969 1.96 0.2 0.76", "152 Ga3 0.996 1.76 1.1 0.91", "153 Ga3 1.055 1.43 0.5 0.73", "154 In2Ga2 0.978 2.04 0.5 0.40", "155 InGa3 0.964 2.27 0.9 1.38", "156 Ga3 0.979 2.10 0.4 1.20", "157 Ga3 0.968 2.70 0.2 1.37", "158 InGa2 1.004 1.75 0.2 1.11", "159 In2Ga 0.970 2.67 0.2 0.59", "160 InGa2 0.978 1.89 0.3 0.13", "161 InGa2 1.012 1.69 0.7 1.15", "162 In2Ga2 0.982 2.10 0.7 0.88", "163 Ga3 1.002 1.57 0.7 0.56", "164 InGa2 0.982 1.83 0.2 0.54", "165 Ga3 0.975 1.93 0.4 0.83", "166 InGa2 0.995 1.69 0.3 0.51", "167 In2Ga 0.992 1.79 1.2 0.76", "168 InGa2 0.991 1.95 0.3 0.72", "169 InGa2 1.013 1.62 0.3 0.96", "170 Ga3 1.007 1.56 0.4 0.46", "171 Ga3 1.007 1.68 0.6 0.90", "172 InGa2 1.023 1.62 0.4 1.06", "173 Ga3 0.974 2.64 0.4 1.16", "174 InGa2 1.042 1.56 0.5 0.79", "175 Ga3 0.988 1.97 0.2 1.45", "176 Ga3 0.976 2.17 0.3 1.03", "177 Ga3 0.987 1.73 0.6 0.61", "178 In2Ga2 0.989 1.72 0.4 1.57", "179 Ga3 0.976 2.33 0.5 1.35"], "mean_eV": 0.87, "standard_deviation_eV": 0.34, "mean_by_metals_eV": {"In2Ga": "0.80 at 4 sites", "InGa2": "0.81 at 36 sites", "Ga4": "0.87 at 4 sites", "Ga3": "0.88 at 48 sites", "In2Ga2": "1.02 at 7 sites", "InGa3": "1.18 at 5 sites"}}, "O_on_which_no_minimum_was_kept": {"Ga3": 2}, "cell's_gap_eV": {"r²SCAN": 2.09, "HSE06": 3.2, "DD-PBE0": 4.38, "HISS": 4.18, "HSE06, relaxed": 3.23}, "lowest_at_charge_+1": [{"site": "O 110 (Ga2)", "its_metals_in_the_perfect_film_(and_how_many_O_each_has)": "Ga at 1.79 Å (4 O), Ga at 1.81 Å (4 O)", "hydrogen_is": "a hydroxyl", "hydrogen": [{"nearest_O_Å": 0.984, "next_O_Å": 1.79, "between_those_O_Å": 2.74, "nearest_O's_metals": "Ga at 1.87 Å (4 O), Ga at 1.92 Å (5 O)", "Bader_charge_e": 0.64}], "H's_wavenumbers_cm⁻¹": [3320, 1147, 688], "film's_change": {"furthest_move": "O by 0.93 Å", "move_over_0.5_Å": "2 O", "bonds_broken": "2 Ga–O", "bonds_made": "3 Ga–O"}, "atoms_within_3.5_Å_xyz": "H 0.00 0.00 0.00; O -0.20 0.93 0.25; O 0.93 -1.45 -0.47; Ga -1.95 1.44 0.68; Ga 1.21 2.22 0.30; Ga 2.12 -1.03 1.31; O 2.26 0.89 1.45; O -2.88 -0.08 0.38; O 0.63 -1.70 2.32; Ga 2.29 -0.78 -1.71; O 1.03 -0.38 -3.17; O 2.74 1.06 -1.62; Ga 0.53 -3.21 -0.92; O -1.84 -0.21 2.87; O 0.55 3.18 -1.15", "formation_energy_eV": {"r²SCAN": -0.68, "HSE06": -0.47, "DD-PBE0": 0.02, "HISS": -0.12, "HSE06, relaxed": -0.44}}, {"site": "O 110 (Ga2)", "its_metals_in_the_perfect_film_(and_how_many_O_each_has)": "Ga at 1.79 Å (4 O), Ga at 1.81 Å (4 O)", "hydrogen_is": "a hydroxyl", "hydrogen": [{"nearest_O_Å": 0.996, "next_O_Å": 1.75, "between_those_O_Å": 2.74, "nearest_O's_metals": "Ga at 1.88 Å (4 O), Ga at 1.91 Å (5 O)", "Bader_charge_e": 0.65}], "H's_wavenumbers_cm⁻¹": [3114, 1200, 778], "film's_change": {"furthest_move": "O by 0.59 Å", "move_over_0.5_Å": "1 O", "bonds_broken": "1 In–O and 1 Ga–O", "bonds_made": "2 Ga–O"}, "atoms_within_3.5_Å_xyz": "H 0.00 0.00 0.00; O -0.12 0.87 0.48; O 0.51 -1.42 -0.89; Ga -1.89 1.41 0.81; Ga 1.20 2.24 0.42; Ga 2.16 -0.80 -1.66; O -2.80 -0.14 0.52; Ga 2.19 -0.96 1.68; O 0.62 -1.69 2.41; O 2.38 0.91 1.68; O 3.12 -0.93 0.08; O 2.72 1.01 -1.50; O 0.53 3.15 -1.04; Ga 0.44 -3.25 -0.90; Ga -0.50 -1.43 -3.07; O 1.10 -0.40 -3.25; Ga -3.12 -1.25 -0.90", "formation_energy_eV": {"r²SCAN": -0.66, "HSE06": -0.46, "DD-PBE0": 0.02, "HISS": -0.11, "HSE06, relaxed": -0.44}}], "lowest_H⁻_at_charge_−1,_from_167_starts": [{"hydrogen_is": "H on metal", "hydrogen": [{"nearest_O_Å": 2.501, "its_metals": "Ga at 1.61 Å (5 O)", "Bader_charge_e": -0.46}], "H's_wavenumbers_cm⁻¹": [1736, 826, 683], "film's_change": {"furthest_move": "Ga by 0.44 Å"}, "atoms_within_3.5_Å_xyz": "H 0.00 0.00 0.00; Ga -0.93 -0.68 -1.12; O -2.47 0.36 -0.20; Ga -1.66 1.95 0.35; O -0.32 0.49 -2.66; O 2.44 -1.20 0.26; O 0.31 -2.04 -1.81; O -1.56 -2.26 -0.01; O -0.56 2.68 -0.97; O -0.89 1.88 2.05; Ga -1.15 -2.22 1.75; Ga 2.03 -2.27 -1.16; Ga 0.59 2.13 -2.44; Ga 0.99 2.13 2.35; O 0.56 -2.23 2.41; O 0.72 0.45 3.25; Ga 3.39 0.33 0.51; O 2.98 1.55 -0.91; O 2.64 1.64 1.57", "formation_energy_eV": {"r²SCAN": 0.68, "HSE06": 0.52, "DD-PBE0": 0.01, "HISS": 0.12, "HSE06, relaxed": 0.49}}, {"hydrogen_is": "H on metal", "hydrogen": [{"nearest_O_Å": 2.418, "its_metals": "Ga at 1.54 Å (3 O), In at 2.39 Å (5 O)", "Bader_charge_e": -0.39}], "H's_wavenumbers_cm⁻¹": [1971, 841, 512], "film's_change": {"furthest_move": "O by 1.06 Å", "move_over_0.5_Å": "1 O", "bonds_broken": "1 Ga–O", "bonds_made": "1 Ga–O"}, "atoms_within_3.5_Å_xyz": "H 0.00 0.00 0.00; Ga 1.07 -0.11 -1.11; In 0.74 -0.71 2.16; O 0.64 -2.19 0.79; O -2.39 0.38 0.14; O 1.30 1.68 -1.56; O -1.16 0.10 2.63; O 2.61 -1.06 -0.75; O 1.46 1.27 2.24; O 0.59 -0.37 -2.91; Ga -2.25 1.73 -1.12; Ga -2.03 1.51 1.71; Ga -0.37 -3.20 -0.37; O -1.86 2.81 0.31; Ga -3.21 -1.26 0.14", "formation_energy_eV": {"r²SCAN": 0.97, "HSE06": 0.8, "DD-PBE0": 0.27, "HISS": 0.32, "HSE06, relaxed": 0.77}}], "level_(+1/−1)_with_H⁻_alone_at_−1,_from_the_conduction_edge_eV": {"r²SCAN": 0.68, "HSE06": 0.5, "DD-PBE0": 0.0, "HISS": 0.12, "HSE06, relaxed": 0.47}, "methods_agree_on_its_sign": false, "lowest_hydroxyls_beside_two_trapped_electrons_at_charge_−1,_from_371_starts": [{"hydrogen_is": "a hydroxyl", "hydrogen": [{"nearest_O_Å": 0.978, "next_O_Å": 1.73, "between_those_O_Å": 2.69, "nearest_O's_metals": "Ga at 1.94 Å (5 O), Ga at 2.16 Å (5 O)", "Bader_charge_e": 0.61}], "trapped_electrons": {"of_the_highest_filled_level": "In with 4 O has 22% (and gains 0.68 e), Ga with 3 O has 18% (and gains 0.50 e)", "closest_of_those_metals": "In–Ga at 2.58 Å, against 2.93 in the perfect film"}, "H's_wavenumbers_cm⁻¹": [3429, 1000, 896], "film's_change": {"furthest_move": "O by 2.79 Å", "move_over_0.5_Å": "1 O", "bonds_broken": "1 In–O and 1 Ga–O", "bonds_made": "1 Ga–O"}, "atoms_within_3.5_Å_xyz": "H 0.00 0.00 0.00; O -0.97 0.15 0.06; O 1.59 -0.66 -0.15; Ga -2.04 -0.20 -1.52; Ga -1.75 -1.51 1.19; O -0.12 -1.78 2.02; Ga 1.28 -1.76 -1.66; Ga 2.66 0.80 0.15; Ga 1.55 -2.01 1.25; O -2.28 -1.88 -0.58; O 0.00 0.91 2.89; O 1.91 2.10 1.21; O -1.12 0.86 -2.89; O 2.25 2.02 -1.26; Ga 0.28 2.61 2.02; Ga -2.36 2.41 0.07; O 1.31 -3.11 -0.36; O -1.62 2.43 1.77; O -3.28 0.88 -0.55", "formation_energy_eV": {"r²SCAN": 0.7, "HSE06": 0.48, "DD-PBE0": 0.03, "HISS": 0.28, "HSE06, relaxed": 0.45}, "notes": ["The film doesn't go back once this form is undone, but in r²SCAN stays 2.71 eV over where it began, which could hide a gain of its own."]}, {"hydrogen_is": "a hydroxyl", "hydrogen": [{"nearest_O_Å": 1.027, "next_O_Å": 1.44, "between_those_O_Å": 2.45, "nearest_O's_metals": "In at 2.04 Å (5 O), In at 2.07 Å (4 O)", "Bader_charge_e": 0.65}], "trapped_electrons": {"of_the_highest_filled_level": "In with 3 O has 32% (and gains 0.86 e), In with 4 O has 10% (and gains 0.25 e)", "closest_of_those_metals": "In–In at 2.94 Å, against 3.53 in the perfect film"}, "H's_wavenumbers_cm⁻¹": [2513, 1264, 1018], "film's_change": {"furthest_move": "O by 1.22 Å", "move_over_0.5_Å": "3 O and 1 In", "bonds_broken": "3 In–O", "bonds_made": "1 Ga–O"}, "atoms_within_3.5_Å_xyz": "H 0.00 0.00 0.00; O 0.71 0.43 -0.60; O -1.17 -0.56 0.61; In -0.01 0.62 -2.53; In 2.63 -0.13 -0.20; Ga -2.46 0.74 0.80; O -0.19 -2.49 -1.39; O 2.26 0.39 1.84; In -2.19 -1.98 -0.69; Ga -0.86 -2.04 2.16; O -1.31 2.16 -1.94; O -1.78 -0.81 -2.60; O 1.02 -2.40 2.13; O -1.96 2.37 1.40", "formation_energy_eV": {"r²SCAN": 0.72, "HSE06": 0.36, "DD-PBE0": -0.14, "HISS": 0.02, "HSE06, relaxed": 0.33}, "notes": ["The film doesn't go back once this form is undone, but in r²SCAN stays 0.39 eV over where it began, which could hide a gain of its own."]}, {"hydrogen_is": "a hydroxyl", "hydrogen": [{"nearest_O_Å": 0.979, "next_O_Å": 1.75, "between_those_O_Å": 2.72, "nearest_O's_metals": "Ga at 1.90 Å (5 O), Ga at 2.11 Å (4 O)", "Bader_charge_e": 0.61}], "trapped_electrons": {"of_the_highest_filled_level": "Ga with 3 O has 20% (and gains 0.67 e), Ga with 4 O has 17% (and gains 0.52 e)", "closest_of_those_metals": "Ga–Ga at 2.58 Å, against 3.11 in the perfect film"}, "H's_wavenumbers_cm⁻¹": [3422, 1064, 899], "film's_change": {"furthest_move": "O by 2.15 Å", "move_over_0.5_Å": "1 O", "bonds_broken": "1 Ga–O", "bonds_made": "1 In–O"}, "atoms_within_3.5_Å_xyz": "H 0.00 0.00 0.00; O -0.97 0.10 -0.01; O 1.68 -0.48 -0.16; Ga -1.72 0.04 -1.75; O -0.07 -1.63 1.94; Ga -1.72 -1.58 1.02; O -0.40 -1.34 -2.22; Ga 1.34 -1.61 -1.58; Ga 1.63 -1.84 1.26; Ga 2.74 1.01 0.08; O 0.03 1.13 2.80; O 1.98 2.32 1.12; O 1.43 -2.96 -0.34; O -1.52 2.61 1.54; O -3.15 1.04 -0.72; Ga 0.36 2.82 1.92; O -1.02 1.21 -3.07; O -2.63 -0.29 2.27; O 2.33 2.22 -1.35", "formation_energy_eV": {"r²SCAN": 0.9, "HSE06": 0.78, "DD-PBE0": 0.35, "HISS": 0.66, "HSE06, relaxed": 0.75}}], "that_level_with_the_lower_of_H⁻_and_a_hydroxyl_beside_two_trapped_electrons_eV": {"r²SCAN": 0.68, "HSE06": 0.41, "DD-PBE0": -0.08, "HISS": 0.07, "HSE06, relaxed": 0.38}, "methods_agree_on_that_one's_sign": false, "notes": ["The defect was undone at 59 minima of charge +1, and the film gained under 0.05 eV at each."], "run_times": ["rough r²SCAN relaxations of a search, in our DFT code, 84 runs (180 to 181 atoms): 7 to 57 s each on one H200.", "r²SCAN single points at the search's sites, with the search for lower states, in our DFT code, 5 runs (181 atoms): 35 to 92 s each on one H200.", "r²SCAN single points at the search's sites, with the search for lower states, in our DFT code (181 atoms): 15 s on one H100.", "r²SCAN relaxation and single point, in our DFT code, 10 runs (180 to 181 atoms): 11 to 16 s each on one H200.", "single points in HSE06, DD-PBE0, HISS, with the search for lower states, in our DFT code, 20 runs (180 to 181 atoms): 36 to 58 s each on one H200.", "HSE06 relaxation and single point, in our DFT code, 10 runs (180 to 181 atoms): 20 to 30 s each on one H200.", "single points in r²SCAN, HSE06, DD-PBE0, HISS, with the search for lower states, in our DFT code (180 atoms): 135 s on one H200.", "single points in HSE06, with the search for lower states, in our DFT code (180 atoms): 35 s on one H200.", "the whole cell's rough r²SCAN force constants, by finite differences, in our DFT code, 17 runs (181 atoms): 120 to 167 s each on one H200.", "r²SCAN saddle search and single point, in our DFT code, 10 runs (181 atoms): 12 to 20 s each on one H200.", "HSE06 saddle search and single point, in our DFT code, 10 runs (181 atoms): 23 to 32 s each on one H200.", "the molecule H₂ in each method, in our DFT code (2 atoms): 52 s on one H200.", "r²SCAN saddle search and single point, in our DFT code, 7 runs (181 atoms): 217 to 358 s each on 8 vCPUs (AMD EPYC, Intel Xeon).", "single points in HSE06, DD-PBE0, HISS, with the search for lower states, in our DFT code, 10 runs (181 atoms): 39 to 68 s each on one H100.", "HSE06 saddle search and single point, in our DFT code, 7 runs (181 atoms): 27 to 37 s each on one H100.", "the whole cell's rough r²SCAN force constants, by finite differences, in our DFT code, 7 runs (181 atoms): 145 to 194 s each on one H100.", "r²SCAN force constants by finite differences, in our DFT code, 9 runs (181 atoms): 10 to 18 s each on one H200.", "rough r²SCAN relaxations of a search, in our DFT code, 98 runs (180 to 181 atoms): 206 to 3,786 s each on 4 vCPUs (AMD EPYC, AMD EPYC 9755, Intel Xeon).", "r²SCAN relaxation and single point, in our DFT code, 5 runs (180 to 181 atoms): 301 to 493 s each on 8 vCPUs (AMD EPYC 9755).", "HSE06 relaxation and single point, in our DFT code, 3 runs (181 atoms): 23 to 24 s each on one H100.", "r²SCAN force constants by finite differences, in our DFT code, 3 runs (181 atoms): 736 to 982 s each on 8 vCPUs (AMD EPYC 9755)."]}